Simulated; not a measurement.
{"formula": "Y5Ir2In4", "space_group": "Pbam", "property": "Mössbauer parameters", "of": {"nucleus": "193Ir"}, "method": {"name": "r²SCAN", "program": "dft", "known_error": "These runs use's own PAW data, which differ from the ground state's."}, "notes": ["Spin–orbit coupling is left out, which can move the gradients at and beside Ir and In. In our tests it moved some heavy elements' by next to nothing, and Bi's in Bi₂Se₃ by over half.", "Where the asymmetry is near 1, the signs and Vzz's axis say little."], "structure": {"cell": {"a": 8.046, "b": 18.148, "c": 3.638}, "sites": [["Y", "2a", 0, 0, 0], ["Y", "4g", 0.1132, 0.4117, 0], ["Y", "4g", 0.2398, 0.2219, 0], ["Ir", "4h", 0.0129, 0.3041, 0.5], ["In", "4h", 0.0728, 0.8505, 0.5], ["In", "4h", 0.2093, 0.5687, 0.5]], "relaxed_in": "r²SCAN", "starting_structure": "a calculated one from the Materials Cloud three-dimensional crystals database, as copied in the data set Massive Atomic Diversity"}, "values": {"sites": {"Ir": {"isomer_shift_mm_per_s": 1.64, "quadrupole_splitting_mm_per_s": 5.17, "Vzz_1e21_V_per_m2": 29.9, "asymmetry": 0.88, "Vzz_axis": "along c"}}}, "ground_state": {"method": "r²SCAN", "program": "dft", "energy_above_hull_meV_per_atom": 0, "magnetic_order": "none"}, "notes_on_the_results": {"notes": ["The parameters are for atoms at rest. Velocities are for the γ ray of 73 keV. The splitting has the sign of eQVzz, for the ground level's tabulated quadrupole moment Q of +751 mb (Stone, IAEA, INDC(NDS)-0833, 2021).", "By Löwdin's projections in the DFT code, Ir's d orbitals hold 8.17 electrons, and dxy + dx²−y² − (dxz + dyz)/2 − dz² is 0.00, with z along the axis of Vzz. These counts move charge from anions to cations, so they compare only between sites with like neighbours, and to about 0.03 electron. A positive imbalance makes Vzz more positive, but uneven p orbitals, which aren't counted, often outweigh it.", "The isomer shift is against Ir metal, from the density at the nucleus by a straight line that is fitted to the measured shifts of 7 sites. So few sites make the known error itself unsure, and five of them are complex ions, which we calculated in salts of our own choice."]}, "run_times": {"this_property": ["r²SCAN single point with electric field gradients (22 atoms, 360 k-points): 4.2 min on 4 vCPUs (Intel Xeon).", "r²SCAN single point with electric field gradients on a coarser k-mesh as a check (22 atoms, 180 k-points): 2.2 min on 4 vCPUs (Intel Xeon).", "r²SCAN single point (22 atoms, 180 k-points): 33 s on 16 vCPUs (AMD EPYC).", "Together these used 35 vCPU-minutes."]}}